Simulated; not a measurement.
{"formula": "Ca2Au2Al", "space_group": "C2/c", "property": "plasma frequency and Fermi velocity", "method": {"name": "r²SCAN", "program": "The DFT code and BoltzTraP2 26.3.1", "known_error": "In our tests on 28 metals, its plasma frequencies missed the measured ones by 13% in the median and were mostly too high, most of all in the magnets Fe and FeSn, at 1.7 and 2.6 times the measured."}, "notes": ["BoltzTraP2 interpolated the bands from 5440 irreducible k-points. The sums over the Fermi surface are at 300 K, without spin–orbit coupling. The plasma frequency is Drude's, unscreened. All electrons are taken to have one mean free path λ, which isn't calculated. Correlations that make electrons heavier are left out."], "structure": {"cell": {"a": 10.332, "b": 5.834, "c": 7.942, "beta": 103.21}, "sites": [["Ca", "8f", 0.1514, 0.1324, 0.1513], ["Au", "8f", 0.1284, 0.3616, 0.5018], ["Al", "4e", 0, 0.6287, 0.25]], "relaxed_in": "r²SCAN", "starting_structure": "a calculated one, made by putting other elements into a structure from the Materials Project or the Crystallography Open Database and relaxing it with the learned potential PET-OMat"}, "values": {"plasma_frequency_eV": 4.29, "rms_fermi_velocity_1e5_m_per_s": 5.52, "resistivity_times_mean_free_path_1e-16_ohm_m2": 16.0, "lowest_plasma_frequency_eV": 3.37, "highest_plasma_frequency_eV": 5.44, "resistivity_times_mean_free_path_along_best_axis_1e-16_ohm_m2": 10.2, "resistivity_times_mean_free_path_along_worst_axis_1e-16_ohm_m2": 24.9}, "ground_state": {"method": "r²SCAN", "program": "dft", "energy_above_hull_meV_per_atom": 53, "magnetic_order": "none"}, "notes_on_the_results": {"notes": ["The plasma frequency is 5.44 eV at 18° from c, 3.79 at 18° from the normal to the bc plane and 3.37 along b, with a root mean square of 4.29. On their own k-mesh, these sums have 0.54 states per eV and atom at the Fermi level.", "The resistivity times λ is 10.2 × 10⁻¹⁶ Ω m² at 15° from c, 20.3 at 15° from the normal to the bc plane and 24.9 along b, with a harmonic mean of 16.0.", "The remaining notes are on the crystal's structure and ground state.", "Another structure of this formula, one from Alexandria in space group C2/m, lies 9 meV per atom below the crystal."]}, "run_times": {"this_property": ["r²SCAN single point with band energies, 11 runs (10 atoms, 200 k-points): from 10 s (bands at 88 k-points) to 48 s (bands at 1,783 k-points) on 16 vCPUs (AMD EPYC), summing to 4.8 min.", "BoltzTraP2, band interpolation and Boltzmann transport, 4 runs (10 atoms, 5 bands): from 5 s (88 irreducible k-points) to 15 s (1,783 irreducible k-points) on 4 vCPUs (Intel Xeon), summing to 32 s.", "BoltzTraP2, band interpolation and Boltzmann transport (10 atoms, 5 bands, 5,440 irreducible k-points): 61 s on 32 vCPUs (AMD EPYC).", "Together these used 1.9 vCPU-hours."]}}